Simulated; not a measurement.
{"formula": "La2Rh3CuGe4", "space_group": "P-4m2", "property": "band gap", "method": {"name": "HSE06, without phonons or spin–orbit coupling", "program": "dft", "known_error": "In our tests HSE06 closed several narrow gaps, of up to 0.3 eV, and an optical one of 0.75 eV. A zero can also be false where the real crystal has a lower symmetry."}, "structure": {"cell": {"a": 4.346, "c": 9.867}, "sites": [["La", "2g", 0, 0.5, 0.2515], ["Rh", "1a", 0, 0, 0], ["Rh", "2g", 0, 0.5, 0.6237], ["Cu", "1b", 0.5, 0.5, 0], ["Ge", "1c", 0.5, 0.5, 0.5], ["Ge", "1d", 0, 0, 0.5], ["Ge", "2g", 0, 0.5, 0.8734]], "relaxed_in": "r²SCAN", "starting_structure": "a calculated one from the Alexandria database"}, "values": {"band_gap_eV": 0.0}, "ground_state": {"method": "r²SCAN", "program": "dft", "energy_above_hull_meV_per_atom": 63, "band_gap_eV": 0.0, "magnetic_order": "none"}, "run_times": {"this_property": ["HSE06 single point with band energies (10 atoms, 72 k-points, bands at 5 k-points): 44 s on 16 vCPUs (AMD EPYC)."]}}